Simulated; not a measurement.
{"property": "adsorption energy", "adsorbate": "MoO2Cl2", "adsorbate_name": "dichlorodioxomolybdenum", "adsorbate_formula": "Cl2MoO2", "surface": "bare cubic TaN(100), distorted", "series": ["Adsorption of compounds of Mo on bare cubic TaN(100), distorted, changing the ligands", "Adsorption of MoO2Cl2 on the bare (100) faces of cubic nitrides and carbides, changing the compound"], "definition": "The energy of the slab with one adsorbate, less those of the relaxed clean slab and the free adsorbate, so that a negative one means binding. It has no zero-point, thermal or spin–orbit term.", "method": "Plane-wave PAW DFT, with a dipole correction and Gaussian smearing of 0.2 eV, extrapolated to none. r²SCAN+rVV10 relaxed the slabs at a cutoff of 570 eV with a Γ-centred 3×3 mesh. rev-vdW-DF2 and vdW-DF2 each relaxed the lowest structure and its references again, with no search of its own (so a looser form may be lower in it) and with the slab scaled to its own lattice, at 510 eV (570 for vdW-DF2). The free adsorbate is in a box, at Γ with 0.01 eV of smearing. The DFT code's cutoffs are the middle of a smooth edge, and its single points have its search for lower electronic states. The slab's runs have no spin, and that with the adsorbate was tested for a magnetic state.", "slab": "The slab was cut from the bulk crystal, with 3 atomic layers. The lowest is held at the bulk's places. The best arrangements from annealing with the learned potential PET-MAD-S were at most 0.01 eV lower in DFT. Its cell has 48 Ta and 48 N, and one adsorbate on one side, which is 0.65 per nm².", "search": "The learned potential PET-MAD with D3 and another learned potential proposed poses from 208 starts and 48 further moves. DFT took a few steps in 8 trials, and went on to relax 3. The search was for the whole molecule, and didn't look for its reactions, whose products may lie much lower. Starts were put in contact, so a barrier may lie between the gas and a structure here.", "known_errors": "Against 5 measured energies of small molecules on RuO₂, IrO₂ and TiN, r²SCAN+rVV10 failed our check. It missed them by 0.47 eV on average (41% of their mean), mostly binding too strongly. The other methods' errors in the energies were 31% in rev-vdW-DF2, 17% in vdW-DF2 and 36% in RPBE. None of those adsorbates had Cl or Mo. Against the RPA on its own structures, on Cu, Ru, Mo and TiN, r²SCAN+rVV10 bound molecules more strongly by 0.42 eV on average (44%, in 38 cases), and atoms and radicals by 0.45 eV (12%, in 17). rev-vdW-DF2 did so by 21% and 13%. In 70 random cases, two searches that were at least as thorough as this one differed by over 0.05 eV in five (by up to 1.2 eV, or about 50%), and in a sixth only one of them found a minimum with the molecule whole. So a lower structure is missed in a few per cent or more. In 25 cases, 1.3 to 2 times the area moved the energy by 0.02 eV on average (1%), and 0.19 at most. On ten metallic faces two more held layers moved CO's and O's energies by 0.06 eV on average (2%), and by 0.13 at most. ", "notes": ["Real cubic TaN has vacancies. This perfect, thin slab distorts, which lifts one top N in four and lowers the energy by about 0.17 eV for each top Ta. That pattern is this cell's, not a measured one, and an adsorbate can change it.", "The energies here count from a higher, metastable form."], "adsorption_energy_eV": {"r²SCAN+rVV10": -6.75, "rev-vdW-DF2": -5.84, "vdW-DF2": -5.25}, "agreement": "The 3 functionals agree on the sign. They span 1.50 eV, or 22% of r²SCAN+rVV10's value.", "log10_of_the_desorption_rate_per_s": {"about": "Only an estimate, which takes the binding energy for the barrier. Its prefactor of 1e16 per second is assumed, and could be off by two or three powers of ten. Each 0.1 eV of error in the energy is about another, and r²SCAN+rVV10 mostly binds too strongly, so the true rate is probably higher, and may lie outside the range. A reaction may come first.", "150 °C": {"r²SCAN+rVV10": -64, "range_over_the_functionals": [-64, -47]}, "300 °C": {"r²SCAN+rVV10": -43, "range_over_the_functionals": [-43, -30]}}, "in_r²SCAN+rVV10": {"geometry": {"about": "A bond here is a distance within 0.4 Å of the sum of two covalent radii, or 0.3 Å with H.", "binding": "2 of its O are each bonded to 1 Ta of the surface; 2 of its Cl are each bonded to 1 Ta of the surface; its Mo is bonded to 1 N of the surface.", "bonds_to_the_surface": {"adsorbate O (which had bonds to 1 Mo) to surface Ta (which had 5 N among its neighbours)": {"ang": [1.9, 1.9], "bond_index_ICOBI": [1.05, 1.04]}, "adsorbate Cl (which had bonds to 1 Mo) to surface Ta (which had 5 N among its neighbours)": {"ang": [2.51, 2.51], "bond_index_ICOBI": [0.5, 0.5]}, "adsorbate Mo (which had bonds to 2 Cl and 2 O) to surface N (which had bonds to 5 Ta)": {"ang": [2.13], "bond_index_ICOBI": [0.52]}}, "height_of_its_lowest_Mo_over_the_outermost_N_ang": 1.58, "its_most_changed_bonds_free_and_adsorbed_ang": {"Mo–Cl": [[2.249, 2.58], [2.249, 2.579]], "Mo–O": [[1.675, 1.95], [1.675, 1.949]]}, "largest_move_in_the_slab_but_for_H_ang": {"N": 0.63}, "shortest_distance_to_its_periodic_images_ang": 9.07}, "parts_of_the_energy_eV": {"straining_the_slab": 2.45, "straining_the_adsorbate": 6.85, "joining_the_two_in_those_shapes": -16.05}, "rVV10's_term_within_the_whole_eV": -0.64, "bader_charges_e": {"net_on_the_adsorbate's_atoms": -1.94, "at_its_closest_bonds_before_and_after": {"adsorbate O (which had bonds to 1 Mo)": [-0.75, -1.05], "adsorbate Cl (which had bonds to 1 Mo)": [-0.48, -0.66], "surface Ta (which had 5 N among its neighbours)": [1.82, 2.17], "adsorbate Mo (which had bonds to 2 Cl and 2 O)": [2.46, 1.48]}}, "dipole_of_the_free_adsorbate_debye": 1.22, "work_function_clean_and_covered_eV": [3.35, 4.07], "d_band_centre_of_the_clean_site_from_the_fermi_level_eV": {"Ta": 0.56}, "vibrations": {"about": "Harmonic and unscaled. The slab is fixed but for atoms bonded to the adsorbate (unless 6.5 or more times as heavy as their partner), so some modes are partly the slab's. The zero-point change is with all of it fixed. The adsorbed list has only modes with over 12% of their kinetic energy on the adsorbate, so it may lack the Mo–N stretching against the surface, in which mostly the slab's lighter atom moves. Modes against the surface are rough, and those under 100 cm⁻¹ aren't listed.", "free_per_cm": [1036, 1007, 458, 440, 344, 240, 207, 177, 117], "adsorbed_per_cm": [725, 720, 473, 439, 430, 319, 271, 266, 254, 243, 217, 197, 165, 154, 149, 146, 145, 124, 114, 108], "change_of_zero_point_energy_on_adsorption_eV": 0.04}, "other_relaxed_structures": [{"binding": "Its Mo is bonded to 1 N and 2 Ta of the surface; 2 of its O are each bonded to 1 Ta of the surface; 2 of its Cl are each bonded to 1 Ta of the surface.", "closest_bonds": ["adsorbate Mo (which had bonds to 2 Cl and 2 O) to surface Ta (which had 5 N among its neighbours), 2.53 Å", "adsorbate O (which had bonds to 1 Mo) to surface Ta (which had 5 N among its neighbours), 1.84 Å"], "energy_from_the_same_zero_eV": -6.66}, {"binding": "It is split into ClMoO2 (bonded to the surface's N and Ta) and Cl (bonded to the surface's Ta). Within the adsorbate 1 Mo–Cl bond opened.", "energy_from_the_same_zero_eV": -5.5}], "structure": {"about": "In Å, from the slab's nearest atom, with z along the outward normal.", "cell_ang": [[12.409, 0.0, 0.0], [0.0, 12.409, 0.0], [0.0, 0.0, 26.0]], "adsorbate": ["Mo -1.12 1.46 1.76", "O 0.19 0.02 1.89", "O 0.19 2.90 1.89", "Cl -3.04 -0.21 2.17", "Cl -3.04 3.13 2.17"], "nearest_atoms_of_the_slab": ["Ta 0.00 0.00 0.00", "Ta 0.00 2.91 0.00", "N -1.71 1.46 -0.29", "Ta -3.16 -0.23 -0.34", "Ta -3.17 3.14 -0.34", "N 1.64 1.46 -0.33", "N 1.58 -1.67 -0.23", "N 1.58 4.58 -0.24", "N -1.50 -1.65 -0.16", "N -1.50 4.56 -0.16", "N -4.68 4.65 -0.16", "N -4.68 -1.73 -0.16", "N -4.70 1.46 -0.25", "Ta 3.22 -0.21 -0.37", "Ta 3.22 3.12 -0.37"]}}, "as_the_other_functionals_relaxed_it": {"rev-vdW-DF2": {"lattice_longer_by_percent": 0.4, "bond_from_its_O_to_Ta_ang": 1.93}, "vdW-DF2": {"lattice_longer_by_percent": 2.9, "binding": "Its Mo is bonded to 1 N and 2 Ta of the surface; 2 of its O are each bonded to 1 Ta of the surface; 2 of its Cl are each bonded to 1 Ta of the surface.", "bond_from_its_Mo_to_Ta_ang": 2.6}}, "orbital_levels_from_the_vacuum_eV": {"about": "An empty level within 1.2 eV of the vacuum is left out.", "r²SCAN+rVV10": {"free_adsorbate": {"highest_filled": -8.68, "lowest_empty": -4.51}}}, "runs_below": "They are those on the slab with its adsorbate, and any that ran out of memory. The references' had like inputs, and are left out with their warnings. The first steps were stopped after six on purpose, which the DFT code can call a failure.", "run_times": ["run in the DFT code that needed more memory, 13 runs: 126 to 455 s each on 8 vCPUs (AMD EPYC).", "relaxations with a learned potential, and not DFT (101 atoms): 36 s on one shared H100.", "search for poses with the learned potential PET-MAD-S 1.6.0 and D3 (101 atoms): 610 s on 16 vCPUs (Intel Xeon).", "r²SCAN+rVV10 first steps from several poses in the DFT code, 2 runs (101 atoms): 1,752 to 2,035 s each on 16 vCPUs (AMD EPYC).", "r²SCAN+rVV10 relaxation, 3 runs (101 atoms): 331 to 987 s each on 16 vCPUs (AMD EPYC).", "r²SCAN+rVV10 forces at displaced structures, for vibrations, in the DFT code (101 atoms): 8,043 s on 16 vCPUs (AMD EPYC).", "r²SCAN+rVV10 single point (101 atoms): 3,269 s on 32 vCPUs (Intel Xeon).", "r²SCAN+rVV10 single point, 2 runs (101 atoms): 520 to 842 s each on 16 vCPUs (AMD EPYC).", "rev-vdW-DF2 relaxation (101 atoms): 535 s on 16 vCPUs (AMD EPYC).", "rev-vdW-DF2 single point (101 atoms): 134 s on 16 vCPUs (AMD EPYC).", "vdW-DF2 relaxation (101 atoms): 621 s on 16 vCPUs (AMD EPYC).", "vdW-DF2 single point (101 atoms): 195 s on 16 vCPUs (AMD EPYC)."]}